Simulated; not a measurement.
{"material": "amorphous Er₂Hf₂O₇ on GaN", "family": "amorphous insulators on GaN and silicon carbide", "design": {"channel": "GaN", "host": "Hf", "guest": "Er", "share": 0.5, "nitrogen": 0}, "what": "one periodic stack of amorphous Er₂Hf₂O₇ and GaN(0001), with two interfaces", "formula": "Er18Ga120Hf18H18N120O72", "method": "Quenched from the melt with the learned potential PET-MAD, and partly relaxed in r²SCAN (our DFT code) with the channel's inner planes held. The barriers use this stack's line-up, HSE06 edges for the channel, and dielectric-dependent PBE0 edges for the vibrating glass. The channel is two mirrored halves, whose backs are capped with hydrogen and face each other across a gap.", "check_against_measurements": {"summary": "Barriers for holes were compared with 18 photoemission values from three groups, mostly of simple oxides on GaN. A change of insulator within one group's values was 0.63 eV off, against 1.03 eV for predicting no change, but among the metal oxides alone it was hardly better than predicting no change. Barriers for electrons failed the same check (1.6 eV off, no better than no change), and oxynitrides, the interface's own dipole and the other properties are unchecked.", "properties": {"barrier for holes": {"bar": "missed, with an error in a change of 0.63 eV, where 0.5 was allowed and predicting no change gives 1.03", "least_change_taken_as_resolved": "0.65 eV"}}, "failed": {"barrier for electrons": "an error in a change of 1.63 eV, against a bar of 0.50 and 1.60 for predicting no change"}}, "caveats": ["The learned potential treated Er as Y. DFT has Er with its 4f shell in the core, so the edges leave out any 4f levels.", "The hybrid's gaps of these glasses can miss those of real films by about 2 eV either way. Silica's is 9.9 eV against a measured 8.9 (Afanas'ev and Stesmans, 2000), and MgO's barriers on GaN are 2.3 eV for holes and 0.1 for electrons, against a measured 1.2 and 2.8 (Supardan and colleagues, 2019)."], "caution": "Some of these results are doubtful; see the notes after them.", "against_photoemission": "This very pair wasn't compared. In the check's HfO₂ on GaN, the barrier for holes is 0.31 eV above the median of 2 series of measurements (whose values span 1.3 eV). This design may miss by another amount.", "quench_ps": 13.8, "barriers_ev": {"electrons": 1.635, "holes": 1.255}, "r2scan_gap_at_one_k_point_ev": 2.272, "largest_force_left_ev_angstrom": 0.079, "structure_from_learned_potential": {"lattice_angstrom": [[9.567, 5.524, 0.0], [-9.567, 5.524, 0.0], [0.0, 0.0, 45.092]], "sites_fractional": [["Ga", 0.9975, 0.5024, 0.6202], ["Ga", 0.1679, 0.8347, 0.6211], ["Ga", 0.0028, 0.9997, 0.6197], ["Ga", 0.1585, 0.3261, 0.6217], ["Ga", 0.3308, 0.6641, 0.6225], ["Ga", 0.3331, 0.1727, 0.6244], ["Ga", 0.5027, 0.5017, 0.6218], ["Ga", 0.6653, 0.8362, 0.6225], ["Ga", 0.4988, 0.0001, 0.621], ["Ga", 0.6642, 0.3326, 0.6245], ["Ga", 0.831, 0.667, 0.6226], ["Ga", 0.8295, 0.1649, 0.6226], ["N", 0.1675, 0.668, 0.6074], ["N", 0.3329, 0.0034, 0.6085], ["N", 0.1676, 0.1672, 0.6069], ["N", 0.3297, 0.4959, 0.6088], ["N", 0.4968, 0.8309, 0.6081], ["N", 0.5011, 0.3351, 0.6084], ["N", 0.667, 0.6709, 0.608], ["N", 0.8333, 0.0007, 0.6082], ["N", 0.6656, 0.1666, 0.608], ["N", 0.829, 0.5007, 0.608], ["N", 0.9994, 0.8302, 0.6073], ["N", 0.9951, 0.3321, 0.6081], ["Ga", 0.1672, 0.6671, 0.5644], ["Ga", 0.3333, 0.0011, 0.565], ["Ga", 0.1679, 0.1672, 0.5643], ["Ga", 0.3329, 0.4993, 0.5651], ["Ga", 0.4995, 0.8328, 0.5647], ["Ga", 0.5003, 0.3331, 0.5653], ["Ga", 0.667, 0.6673, 0.5648], ["Ga", 0.833, 0.0002, 0.5647], ["Ga", 0.6669, 0.1674, 0.5649], ["Ga", 0.8318, 0.4998, 0.5649], ["Ga", 0.9997, 0.8322, 0.5643], ["Ga", 0.9993, 0.3327, 0.5646], ["N", 0.0, 0.5, 0.5504], ["N", 0.1667, 0.8333, 0.5504], ["N", 0.0, 0.0, 0.5504], ["N", 0.1667, 0.3333, 0.5504], ["N", 0.3333, 0.6667, 0.5504], ["N", 0.3333, 0.1667, 0.5504], ["N", 0.5, 0.5, 0.5504], ["N", 0.6667, 0.8333, 0.5504], ["N", 0.5, 0.0, 0.5504], ["N", 0.6667, 0.3333, 0.5504], ["N", 0.8333, 0.6667, 0.5504], ["N", 0.8333, 0.1667, 0.5504], ["Ga", 0.0, 0.5, 0.507], ["Ga", 0.1667, 0.8333, 0.507], ["Ga", 0.0, 0.0, 0.507], ["Ga", 0.1667, 0.3333, 0.507], ["Ga", 0.3333, 0.6667, 0.507], ["Ga", 0.3333, 0.1667, 0.507], ["Ga", 0.5, 0.5, 0.507], ["Ga", 0.6667, 0.8333, 0.507], ["Ga", 0.5, 0.0, 0.507], ["Ga", 0.6667, 0.3333, 0.507], ["Ga", 0.8333, 0.6667, 0.507], ["Ga", 0.8333, 0.1667, 0.507], ["N", 0.1667, 0.6667, 0.4928], ["N", 0.3333, 1.0, 0.4928], ["N", 0.1667, 0.1667, 0.4928], ["N", 0.3333, 0.5, 0.4928], ["N", 0.5, 0.8333, 0.4928], ["N", 0.5, 0.3333, 0.4928], ["N", 0.6667, 0.6667, 0.4928], ["N", 0.8333, 1.0, 0.4928], ["N", 0.6667, 0.1667, 0.4928], ["N", 0.8333, 0.5, 0.4928], ["N", 0.0, 0.8333, 0.4928], ["N", 1.0, 0.3333, 0.4928], ["Ga", 0.1667, 0.6667, 0.4494], ["Ga", 0.3333, 1.0, 0.4494], ["Ga", 0.1667, 0.1667, 0.4494], ["Ga", 0.3333, 0.5, 0.4494], ["Ga", 0.5, 0.8333, 0.4494], ["Ga", 0.5, 0.3333, 0.4494], ["Ga", 0.6667, 0.6667, 0.4494], ["Ga", 0.8333, 1.0, 0.4494], ["Ga", 0.6667, 0.1667, 0.4494], ["Ga", 0.8333, 0.5, 0.4494], ["Ga", 0.0, 0.8333, 0.4494], ["Ga", 1.0, 0.3333, 0.4494], ["N", 0.0, 0.5, 0.4352], ["N", 0.1667, 0.8333, 0.4352], ["N", 0.0, 0.0, 0.4352], ["N", 0.1667, 0.3333, 0.4352], ["N", 0.3333, 0.6667, 0.4352], ["N", 0.3333, 0.1667, 0.4352], ["N", 0.5, 0.5, 0.4352], ["N", 0.6667, 0.8333, 0.4352], ["N", 0.5, 0.0, 0.4352], ["N", 0.6667, 0.3333, 0.4352], ["N", 0.8333, 0.6667, 0.4352], ["N", 0.8333, 0.1667, 0.4352], ["Ga", 0.0, 0.5, 0.3918], ["Ga", 0.1667, 0.8333, 0.3918], ["Ga", 0.0, 0.0, 0.3918], ["Ga", 0.1667, 0.3333, 0.3918], ["Ga", 0.3333, 0.6667, 0.3918], ["Ga", 0.3333, 0.1667, 0.3918], ["Ga", 0.5, 0.5, 0.3918], ["Ga", 0.6667, 0.8333, 0.3918], ["Ga", 0.5, 0.0, 0.3918], ["Ga", 0.6667, 0.3333, 0.3918], ["Ga", 0.8333, 0.6667, 0.3918], ["Ga", 0.8333, 0.1667, 0.3918], ["N", 0.1667, 0.6667, 0.3776], ["N", 0.3333, 1.0, 0.3776], ["N", 0.1667, 0.1667, 0.3776], ["N", 0.3333, 0.5, 0.3776], ["N", 0.5, 0.8333, 0.3776], ["N", 0.5, 0.3333, 0.3776], ["N", 0.6667, 0.6667, 0.3776], ["N", 0.8333, 1.0, 0.3776], ["N", 0.6667, 0.1667, 0.3776], ["N", 0.8333, 0.5, 0.3776], ["N", 0.0, 0.8333, 0.3776], ["N", 1.0, 0.3333, 0.3776], ["H", 0.3333, 1.0, 0.355], ["H", 0.1667, 0.1667, 0.355], ["H", 0.3333, 0.5, 0.355], ["H", 0.5, 0.8333, 0.355], ["H", 0.6667, 0.6667, 0.355], ["H", 0.6667, 0.1667, 0.355], ["H", 0.8333, 0.5, 0.355], ["H", 0.0, 0.8333, 0.355], ["H", 1.0, 0.3333, 0.355], ["Ga", 0.0019, 0.4992, 0.999], ["Ga", 0.1646, 0.8298, 0.9994], ["Ga", 0.0023, 0.9997, 0.0001], ["Ga", 0.1662, 0.3382, 0.9983], ["Ga", 0.3361, 0.6641, 0.0004], ["Ga", 0.3324, 0.1662, 0.9989], ["Ga", 0.4994, 0.4977, 0.0018], ["Ga", 0.6679, 0.8314, 0.9999], ["Ga", 0.5005, 0.9988, 0.0077], ["Ga", 0.668, 0.3323, 0.0001], ["Ga", 0.833, 0.6654, 0.0021], ["Ga", 0.834, 0.1598, 0.9995], ["N", 0.1685, 0.6658, 0.0137], ["N", 0.3316, 0.998, 0.0137], ["N", 0.1679, 0.1705, 0.0135], ["N", 0.334, 0.4987, 0.0152], ["N", 0.5016, 0.8326, 0.0149], ["N", 0.4997, 0.3286, 0.0144], ["N", 0.6661, 0.6651, 0.0151], ["N", 0.8339, 0.9958, 0.0147], ["N", 0.668, 0.1656, 0.0145], ["N", 0.8355, 0.498, 0.0146], ["N", 0.0014, 0.8319, 0.0149], ["N", 0.9976, 0.3316, 0.0137], ["Ga", 0.1665, 0.6663, 0.0571], ["Ga", 0.3311, 0.9999, 0.0581], ["Ga", 0.1667, 0.1679, 0.0569], ["Ga", 0.3329, 0.4991, 0.0578], ["Ga", 0.5003, 0.8314, 0.0585], ["Ga", 0.4999, 0.3324, 0.0575], ["Ga", 0.6667, 0.6665, 0.058], ["Ga", 0.8337, 0.9995, 0.0575], ["Ga", 0.669, 0.1686, 0.0583], ["Ga", 0.8343, 0.4998, 0.0576], ["Ga", 0.0002, 0.8335, 0.0577], ["Ga", 0.0004, 0.3335, 0.057], ["N", 0.0, 0.5, 0.0718], ["N", 0.1667, 0.8333, 0.0718], ["N", 0.0, 0.0, 0.0718], ["N", 0.1667, 0.3333, 0.0718], ["N", 0.3333, 0.6667, 0.0718], ["N", 0.3333, 0.1667, 0.0718], ["N", 0.5, 0.5, 0.0718], ["N", 0.6667, 0.8333, 0.0718], ["N", 0.5, 0.0, 0.0718], ["N", 0.6667, 0.3333, 0.0718], ["N", 0.8333, 0.6667, 0.0718], ["N", 0.8333, 0.1667, 0.0718], ["Ga", 0.0, 0.5, 0.1152], ["Ga", 0.1667, 0.8333, 0.1152], ["Ga", 0.0, 0.0, 0.1152], ["Ga", 0.1667, 0.3333, 0.1152], ["Ga", 0.3333, 0.6667, 0.1152], ["Ga", 0.3333, 0.1667, 0.1152], ["Ga", 0.5, 0.5, 0.1152], ["Ga", 0.6667, 0.8333, 0.1152], ["Ga", 0.5, 0.0, 0.1152], ["Ga", 0.6667, 0.3333, 0.1152], ["Ga", 0.8333, 0.6667, 0.1152], ["Ga", 0.8333, 0.1667, 0.1152], ["N", 0.1667, 0.6667, 0.1294], ["N", 0.3333, 1.0, 0.1294], ["N", 0.1667, 0.1667, 0.1294], ["N", 0.3333, 0.5, 0.1294], ["N", 0.5, 0.8333, 0.1294], ["N", 0.5, 0.3333, 0.1294], ["N", 0.6667, 0.6667, 0.1294], ["N", 0.8333, 1.0, 0.1294], ["N", 0.6667, 0.1667, 0.1294], ["N", 0.8333, 0.5, 0.1294], ["N", 0.0, 0.8333, 0.1294], ["N", 1.0, 0.3333, 0.1294], ["Ga", 0.1667, 0.6667, 0.1728], ["Ga", 0.3333, 1.0, 0.1728], ["Ga", 0.1667, 0.1667, 0.1728], ["Ga", 0.3333, 0.5, 0.1728], ["Ga", 0.5, 0.8333, 0.1728], ["Ga", 0.5, 0.3333, 0.1728], ["Ga", 0.6667, 0.6667, 0.1728], ["Ga", 0.8333, 1.0, 0.1728], ["Ga", 0.6667, 0.1667, 0.1728], ["Ga", 0.8333, 0.5, 0.1728], ["Ga", 0.0, 0.8333, 0.1728], ["Ga", 1.0, 0.3333, 0.1728], ["N", 0.0, 0.5, 0.187], ["N", 0.1667, 0.8333, 0.187], ["N", 0.0, 0.0, 0.187], ["N", 0.1667, 0.3333, 0.187], ["N", 0.3333, 0.6667, 0.187], ["N", 0.3333, 0.1667, 0.187], ["N", 0.5, 0.5, 0.187], ["N", 0.6667, 0.8333, 0.187], ["N", 0.5, 0.0, 0.187], ["N", 0.6667, 0.3333, 0.187], ["N", 0.8333, 0.6667, 0.187], ["N", 0.8333, 0.1667, 0.187], ["Ga", 0.0, 0.5, 0.2304], ["Ga", 0.1667, 0.8333, 0.2304], ["Ga", 0.0, 0.0, 0.2304], ["Ga", 0.1667, 0.3333, 0.2304], ["Ga", 0.3333, 0.6667, 0.2304], ["Ga", 0.3333, 0.1667, 0.2304], ["Ga", 0.5, 0.5, 0.2304], ["Ga", 0.6667, 0.8333, 0.2304], ["Ga", 0.5, 0.0, 0.2304], ["Ga", 0.6667, 0.3333, 0.2304], ["Ga", 0.8333, 0.6667, 0.2304], ["Ga", 0.8333, 0.1667, 0.2304], ["N", 0.1667, 0.6667, 0.2446], ["N", 0.3333, 1.0, 0.2446], ["N", 0.1667, 0.1667, 0.2446], ["N", 0.3333, 0.5, 0.2446], ["N", 0.5, 0.8333, 0.2446], ["N", 0.5, 0.3333, 0.2446], ["N", 0.6667, 0.6667, 0.2446], ["N", 0.8333, 1.0, 0.2446], ["N", 0.6667, 0.1667, 0.2446], ["N", 0.8333, 0.5, 0.2446], ["N", 0.0, 0.8333, 0.2446], ["N", 1.0, 0.3333, 0.2446], ["H", 0.3333, 1.0, 0.2672], ["H", 0.1667, 0.1667, 0.2672], ["H", 0.3333, 0.5, 0.2672], ["H", 0.5, 0.8333, 0.2672], ["H", 0.6667, 0.6667, 0.2672], ["H", 0.6667, 0.1667, 0.2672], ["H", 0.8333, 0.5, 0.2672], ["H", 0.0, 0.8333, 0.2672], ["H", 1.0, 0.3333, 0.2672], ["O", 0.519, 0.4782, 0.8256], ["Hf", 0.6434, 0.997, 0.6898], ["O", 0.6567, 0.8198, 0.9596], ["O", 0.6543, 0.1735, 0.8954], ["O", 0.5165, 0.3656, 0.9057], ["O", 0.3157, 0.1489, 0.9581], ["O", 0.1507, 0.8276, 0.9582], ["Hf", 0.8473, 0.9165, 0.8172], ["Er", 0.3568, 0.0341, 0.6897], ["O", 0.1355, 0.2994, 0.6626], ["Hf", 0.5185, 0.8547, 0.8139], ["Hf", 0.9394, 0.2472, 0.8134], ["Er", 0.2229, 0.563, 0.8134], ["O", 0.6623, 0.6587, 0.9123], ["O", 0.4665, 0.2259, 0.8324], ["O", 0.9858, 0.0951, 0.8369], ["O", 0.2963, 0.8085, 0.7129], ["O", 0.0498, 0.4032, 0.7844], ["O", 0.7953, 0.3896, 0.7337], ["O", 0.8805, 0.8976, 0.709], ["O", 0.8083, 0.7773, 0.8462], ["Er", 0.3183, 0.4615, 0.6838], ["O", 0.3204, 0.4392, 0.7894], ["Hf", 0.3214, 0.3132, 0.8237], ["O", 0.18, 0.3802, 0.9585], ["O", 0.8925, 0.0938, 0.8982], ["O", 0.657, 0.7995, 0.791], ["Hf", 0.1689, 0.9973, 0.9305], ["Er", 0.6624, 0.6902, 0.6909], ["O", 0.6806, 0.3289, 0.6643], ["Er", 0.9954, 0.1272, 0.6914], ["O", 0.4184, 0.9589, 0.8338], ["O", 0.956, 0.9016, 0.7776], ["O", 0.0998, 0.6411, 0.903], ["O", 0.8877, 0.2573, 0.8566], ["O", 0.0013, 0.6761, 0.711], ["O", 0.0153, 0.5128, 0.957], ["Er", 0.3179, 0.3311, 0.9323], ["Hf", 0.0768, 0.2296, 0.8757], ["Er", 0.7136, 0.1973, 0.7583], ["Er", 0.9423, 0.4798, 0.8697], ["O", 0.1046, 0.1718, 0.7388], ["O", 0.3398, 0.1832, 0.6645], ["O", 0.8465, 0.0895, 0.7842], ["O", 0.0214, 0.9949, 0.6599], ["O", 0.3564, 0.5202, 0.9113], ["O", 0.1416, 0.1464, 0.9111], ["O", 0.1287, 0.4756, 0.7112], ["Hf", 0.4216, 0.8678, 0.746], ["O", 0.7851, 0.2988, 0.8051], ["O", 0.6996, 0.9685, 0.8364], ["Er", 0.786, 0.9222, 0.7489], ["O", 0.1503, 0.3583, 0.836], ["O", 1.0, 0.5165, 0.6608], ["O", 0.5791, 0.8427, 0.7243], ["Er", 0.8297, 0.2947, 0.9323], ["O", 0.3572, 0.7439, 0.909], ["Er", 0.6513, 0.5909, 0.865], ["Hf", 0.1408, 0.0247, 0.758], ["O", 0.7232, 0.5429, 0.7871], ["O", 0.5131, 0.5285, 0.6624], ["O", 0.5038, 0.4816, 0.9613], ["O", 0.5022, 0.9978, 0.6623], ["Hf", 0.6598, 0.3816, 0.813], ["O", 0.6375, 0.8851, 0.9012], ["O", 0.3768, 0.7238, 0.7795], ["Hf", 0.9862, 0.6738, 0.9336], ["O", 0.8214, 0.1516, 0.6651], ["O", 0.3553, 0.668, 0.9605], ["O", 0.7062, 0.6617, 0.7371], ["O", 0.109, 0.6269, 0.8425], ["O", 0.8248, 0.6461, 0.9612], ["Hf", 0.1555, 0.6463, 0.6889], ["O", 0.8082, 0.1156, 0.7208], ["O", 0.8313, 0.6933, 0.6639], ["O", 0.6821, 0.3382, 0.9594], ["Er", 0.8519, 0.593, 0.748], ["O", 0.9863, 0.8337, 0.9129], ["Hf", 0.0052, 0.8375, 0.6864], ["O", 0.0567, 0.3807, 0.9016], ["Er", 0.1849, 0.3902, 0.7501], ["O", 0.8205, 0.142, 0.9598], ["O", 0.2794, 0.9449, 0.7662], ["Er", 0.2782, 0.7939, 0.8714], ["O", 0.2777, 0.2591, 0.8656], ["Er", 0.8456, 0.3529, 0.6887], ["Hf", 0.725, 0.0585, 0.8767], ["O", 0.6587, 0.8537, 0.6641], ["O", 0.2918, 0.9874, 0.8971], ["Er", 0.8383, 0.9127, 0.928], ["O", 0.1602, 0.9795, 0.7156], ["O", 0.5487, 0.2446, 0.7774], ["O", 0.1689, 0.8323, 0.6634], ["O", 0.2555, 0.1431, 0.7943], ["Er", 0.4609, 0.1817, 0.8802], ["Hf", 0.5091, 0.7154, 0.9267], ["Hf", 0.1985, 0.5489, 0.9284], ["O", 0.3998, 0.7082, 0.8421], ["Er", 0.5404, 0.5766, 0.7721], ["O", 0.3977, 0.4965, 0.7295], ["Hf", 0.6583, 0.4889, 0.9358], ["Hf", 0.4074, 0.0751, 0.7985], ["O", 0.5404, 0.0007, 0.7812], ["O", 0.3066, 0.6393, 0.6636], ["O", 0.0078, 0.9874, 0.9602], ["O", 0.8269, 0.4989, 0.9119], ["O", 0.745, 0.4642, 0.8526], ["O", 0.5354, 0.0594, 0.7215]]}, "structure_after_r2scan": {"lattice_angstrom": [[9.567, 5.524, 0.0], [-9.567, 5.524, 0.0], [0.0, 0.0, 45.092]], "sites_fractional": [["Ga", 0.9975, 0.5028, 0.6208], ["Ga", 0.1678, 0.8356, 0.6214], ["Ga", 0.0032, 0.0015, 0.62], ["Ga", 0.1604, 0.3273, 0.6223], ["Ga", 0.3303, 0.6652, 0.6225], ["Ga", 0.334, 0.1717, 0.624], ["Ga", 0.5022, 0.5027, 0.6225], ["Ga", 0.6652, 0.8369, 0.6225], ["Ga", 0.4989, 0.0007, 0.6212], ["Ga", 0.6649, 0.3328, 0.6245], ["Ga", 0.831, 0.6686, 0.623], ["Ga", 0.8304, 0.1658, 0.6226], ["N", 0.1666, 0.6684, 0.6077], ["N", 0.3331, 0.0027, 0.6082], ["N", 0.1683, 0.1683, 0.607], ["N", 0.33, 0.4973, 0.609], ["N", 0.4968, 0.8316, 0.6082], ["N", 0.502, 0.3367, 0.6087], ["N", 0.6669, 0.6714, 0.6083], ["N", 0.8335, 0.0013, 0.6082], ["N", 0.6661, 0.1667, 0.608], ["N", 0.8298, 0.5022, 0.6084], ["N", 0.9995, 0.8316, 0.6077], ["N", 0.9964, 0.3332, 0.6085], ["Ga", 0.167, 0.6672, 0.5645], ["Ga", 0.3334, 0.0009, 0.5649], ["Ga", 0.1679, 0.1674, 0.5644], ["Ga", 0.3329, 0.4993, 0.5653], ["Ga", 0.4995, 0.833, 0.5648], ["Ga", 0.5005, 0.3336, 0.5654], ["Ga", 0.6669, 0.6673, 0.565], ["Ga", 0.8331, 0.0003, 0.5648], ["Ga", 0.6669, 0.1673, 0.5649], ["Ga", 0.8319, 0.5001, 0.5651], ["Ga", 0.9997, 0.8324, 0.5646], ["Ga", 0.9995, 0.3329, 0.5649], ["N", 0.0, 0.5, 0.5504], ["N", 0.1667, 0.8333, 0.5504], ["N", 0.0, 0.0, 0.5504], ["N", 0.1667, 0.3333, 0.5504], ["N", 0.3333, 0.6667, 0.5504], ["N", 0.3333, 0.1667, 0.5504], ["N", 0.5, 0.5, 0.5504], ["N", 0.6667, 0.8333, 0.5504], ["N", 0.5, 0.0, 0.5504], ["N", 0.6667, 0.3333, 0.5504], ["N", 0.8333, 0.6667, 0.5504], ["N", 0.8333, 0.1667, 0.5504], ["Ga", 0.0, 0.5, 0.507], ["Ga", 0.1667, 0.8333, 0.507], ["Ga", 0.0, 0.0, 0.507], ["Ga", 0.1667, 0.3333, 0.507], ["Ga", 0.3333, 0.6667, 0.507], ["Ga", 0.3333, 0.1667, 0.507], ["Ga", 0.5, 0.5, 0.507], ["Ga", 0.6667, 0.8333, 0.507], ["Ga", 0.5, 0.0, 0.507], ["Ga", 0.6667, 0.3333, 0.507], ["Ga", 0.8333, 0.6667, 0.507], ["Ga", 0.8333, 0.1667, 0.507], ["N", 0.1667, 0.6667, 0.4928], ["N", 0.3333, 1.0, 0.4928], ["N", 0.1667, 0.1667, 0.4928], ["N", 0.3333, 0.5, 0.4928], ["N", 0.5, 0.8333, 0.4928], ["N", 0.5, 0.3333, 0.4928], ["N", 0.6667, 0.6667, 0.4928], ["N", 0.8333, 1.0, 0.4928], ["N", 0.6667, 0.1667, 0.4928], ["N", 0.8333, 0.5, 0.4928], ["N", 0.0, 0.8333, 0.4928], ["N", 1.0, 0.3333, 0.4928], ["Ga", 0.1667, 0.6667, 0.4494], ["Ga", 0.3333, 1.0, 0.4494], ["Ga", 0.1667, 0.1667, 0.4494], ["Ga", 0.3333, 0.5, 0.4494], ["Ga", 0.5, 0.8333, 0.4494], ["Ga", 0.5, 0.3333, 0.4494], ["Ga", 0.6667, 0.6667, 0.4494], ["Ga", 0.8333, 1.0, 0.4494], ["Ga", 0.6667, 0.1667, 0.4494], ["Ga", 0.8333, 0.5, 0.4494], ["Ga", 0.0, 0.8333, 0.4494], ["Ga", 1.0, 0.3333, 0.4494], ["N", 0.0, 0.5, 0.4352], ["N", 0.1667, 0.8333, 0.4352], ["N", 0.0, 0.0, 0.4352], ["N", 0.1667, 0.3333, 0.4352], ["N", 0.3333, 0.6667, 0.4352], ["N", 0.3333, 0.1667, 0.4352], ["N", 0.5, 0.5, 0.4352], ["N", 0.6667, 0.8333, 0.4352], ["N", 0.5, 0.0, 0.4352], ["N", 0.6667, 0.3333, 0.4352], ["N", 0.8333, 0.6667, 0.4352], ["N", 0.8333, 0.1667, 0.4352], ["Ga", 0.0, 0.5, 0.3918], ["Ga", 0.1667, 0.8333, 0.3918], ["Ga", 0.0, 0.0, 0.3918], ["Ga", 0.1667, 0.3333, 0.3918], ["Ga", 0.3333, 0.6667, 0.3918], ["Ga", 0.3333, 0.1667, 0.3918], ["Ga", 0.5, 0.5, 0.3918], ["Ga", 0.6667, 0.8333, 0.3918], ["Ga", 0.5, 0.0, 0.3918], ["Ga", 0.6667, 0.3333, 0.3918], ["Ga", 0.8333, 0.6667, 0.3918], ["Ga", 0.8333, 0.1667, 0.3918], ["N", 0.1667, 0.6667, 0.3776], ["N", 0.3333, 1.0, 0.3776], ["N", 0.1667, 0.1667, 0.3776], ["N", 0.3333, 0.5, 0.3776], ["N", 0.5, 0.8333, 0.3776], ["N", 0.5, 0.3333, 0.3776], ["N", 0.6667, 0.6667, 0.3776], ["N", 0.8333, 1.0, 0.3776], ["N", 0.6667, 0.1667, 0.3776], ["N", 0.8333, 0.5, 0.3776], ["N", 0.0, 0.8333, 0.3776], ["N", 1.0, 0.3333, 0.3776], ["H", 0.3333, 1.0, 0.355], ["H", 0.1667, 0.1667, 0.355], ["H", 0.3333, 0.5, 0.355], ["H", 0.5, 0.8333, 0.355], ["H", 0.6667, 0.6667, 0.355], ["H", 0.6667, 0.1667, 0.355], ["H", 0.8333, 0.5, 0.355], ["H", 0.0, 0.8333, 0.355], ["H", 1.0, 0.3333, 0.355], ["Ga", 0.0024, 0.4993, 0.9986], ["Ga", 0.1653, 0.8304, 0.9991], ["Ga", 0.0021, 1.0, 0.999], ["Ga", 0.167, 0.3386, 0.9982], ["Ga", 0.337, 0.6647, 0.9997], ["Ga", 0.3325, 0.166, 0.9989], ["Ga", 0.5007, 0.4988, 0.0015], ["Ga", 0.6692, 0.8321, 0.9989], ["Ga", 0.5015, 0.9995, 0.0072], ["Ga", 0.6686, 0.3332, 0.9999], ["Ga", 0.8339, 0.6662, 0.0014], ["Ga", 0.8344, 0.1613, 0.9987], ["N", 0.1694, 0.6661, 0.0133], ["N", 0.3321, 0.9981, 0.0136], ["N", 0.1678, 0.1702, 0.0132], ["N", 0.3352, 0.4998, 0.0149], ["N", 0.5026, 0.833, 0.0143], ["N", 0.5004, 0.3294, 0.0142], ["N", 0.6674, 0.6661, 0.0147], ["N", 0.8343, 0.9969, 0.0141], ["N", 0.6686, 0.1668, 0.0144], ["N", 0.8364, 0.4991, 0.0142], ["N", 0.0019, 0.8328, 0.0145], ["N", 0.9987, 0.3323, 0.0135], ["Ga", 0.1666, 0.6662, 0.0569], ["Ga", 0.3312, 0.9998, 0.0579], ["Ga", 0.1663, 0.1677, 0.0566], ["Ga", 0.333, 0.4992, 0.0576], ["Ga", 0.5005, 0.8313, 0.0581], ["Ga", 0.4999, 0.3326, 0.0574], ["Ga", 0.6669, 0.6668, 0.0577], ["Ga", 0.8338, 0.9996, 0.057], ["Ga", 0.6691, 0.1687, 0.0581], ["Ga", 0.8345, 0.5001, 0.0573], ["Ga", 0.0, 0.8336, 0.0574], ["Ga", 0.0004, 0.3335, 0.0568], ["N", 0.0, 0.5, 0.0718], ["N", 0.1667, 0.8333, 0.0718], ["N", 0.0, 0.0, 0.0718], ["N", 0.1667, 0.3333, 0.0718], ["N", 0.3333, 0.6667, 0.0718], ["N", 0.3333, 0.1667, 0.0718], ["N", 0.5, 0.5, 0.0718], ["N", 0.6667, 0.8333, 0.0718], ["N", 0.5, 0.0, 0.0718], ["N", 0.6667, 0.3333, 0.0718], ["N", 0.8333, 0.6667, 0.0718], ["N", 0.8333, 0.1667, 0.0718], ["Ga", 0.0, 0.5, 0.1152], ["Ga", 0.1667, 0.8333, 0.1152], ["Ga", 0.0, 0.0, 0.1152], ["Ga", 0.1667, 0.3333, 0.1152], ["Ga", 0.3333, 0.6667, 0.1152], ["Ga", 0.3333, 0.1667, 0.1152], ["Ga", 0.5, 0.5, 0.1152], ["Ga", 0.6667, 0.8333, 0.1152], ["Ga", 0.5, 0.0, 0.1152], ["Ga", 0.6667, 0.3333, 0.1152], ["Ga", 0.8333, 0.6667, 0.1152], ["Ga", 0.8333, 0.1667, 0.1152], ["N", 0.1667, 0.6667, 0.1294], ["N", 0.3333, 1.0, 0.1294], ["N", 0.1667, 0.1667, 0.1294], ["N", 0.3333, 0.5, 0.1294], ["N", 0.5, 0.8333, 0.1294], ["N", 0.5, 0.3333, 0.1294], ["N", 0.6667, 0.6667, 0.1294], ["N", 0.8333, 1.0, 0.1294], ["N", 0.6667, 0.1667, 0.1294], ["N", 0.8333, 0.5, 0.1294], ["N", 0.0, 0.8333, 0.1294], ["N", 1.0, 0.3333, 0.1294], ["Ga", 0.1667, 0.6667, 0.1728], ["Ga", 0.3333, 1.0, 0.1728], ["Ga", 0.1667, 0.1667, 0.1728], ["Ga", 0.3333, 0.5, 0.1728], ["Ga", 0.5, 0.8333, 0.1728], ["Ga", 0.5, 0.3333, 0.1728], ["Ga", 0.6667, 0.6667, 0.1728], ["Ga", 0.8333, 1.0, 0.1728], ["Ga", 0.6667, 0.1667, 0.1728], ["Ga", 0.8333, 0.5, 0.1728], ["Ga", 0.0, 0.8333, 0.1728], ["Ga", 1.0, 0.3333, 0.1728], ["N", 0.0, 0.5, 0.187], ["N", 0.1667, 0.8333, 0.187], ["N", 0.0, 0.0, 0.187], ["N", 0.1667, 0.3333, 0.187], ["N", 0.3333, 0.6667, 0.187], ["N", 0.3333, 0.1667, 0.187], ["N", 0.5, 0.5, 0.187], ["N", 0.6667, 0.8333, 0.187], ["N", 0.5, 0.0, 0.187], ["N", 0.6667, 0.3333, 0.187], ["N", 0.8333, 0.6667, 0.187], ["N", 0.8333, 0.1667, 0.187], ["Ga", 0.0, 0.5, 0.2304], ["Ga", 0.1667, 0.8333, 0.2304], ["Ga", 0.0, 0.0, 0.2304], ["Ga", 0.1667, 0.3333, 0.2304], ["Ga", 0.3333, 0.6667, 0.2304], ["Ga", 0.3333, 0.1667, 0.2304], ["Ga", 0.5, 0.5, 0.2304], ["Ga", 0.6667, 0.8333, 0.2304], ["Ga", 0.5, 0.0, 0.2304], ["Ga", 0.6667, 0.3333, 0.2304], ["Ga", 0.8333, 0.6667, 0.2304], ["Ga", 0.8333, 0.1667, 0.2304], ["N", 0.1667, 0.6667, 0.2446], ["N", 0.3333, 1.0, 0.2446], ["N", 0.1667, 0.1667, 0.2446], ["N", 0.3333, 0.5, 0.2446], ["N", 0.5, 0.8333, 0.2446], ["N", 0.5, 0.3333, 0.2446], ["N", 0.6667, 0.6667, 0.2446], ["N", 0.8333, 1.0, 0.2446], ["N", 0.6667, 0.1667, 0.2446], ["N", 0.8333, 0.5, 0.2446], ["N", 0.0, 0.8333, 0.2446], ["N", 1.0, 0.3333, 0.2446], ["H", 0.3333, 1.0, 0.2672], ["H", 0.1667, 0.1667, 0.2672], ["H", 0.3333, 0.5, 0.2672], ["H", 0.5, 0.8333, 0.2672], ["H", 0.6667, 0.6667, 0.2672], ["H", 0.6667, 0.1667, 0.2672], ["H", 0.8333, 0.5, 0.2672], ["H", 0.0, 0.8333, 0.2672], ["H", 1.0, 0.3333, 0.2672], ["O", 0.5292, 0.4827, 0.8281], ["Hf", 0.6458, 0.0006, 0.6898], ["O", 0.66, 0.819, 0.9586], ["O", 0.6602, 0.1785, 0.8949], ["O", 0.5144, 0.3603, 0.9063], ["O", 0.3152, 0.1492, 0.9582], ["O", 0.1511, 0.8289, 0.9579], ["Hf", 0.8505, 0.9238, 0.8159], ["Er", 0.3569, 0.0313, 0.6899], ["O", 0.1426, 0.3048, 0.6634], ["Hf", 0.5198, 0.859, 0.8138], ["Hf", 0.9456, 0.2545, 0.8123], ["Er", 0.2329, 0.5654, 0.8141], ["O", 0.6654, 0.6602, 0.9108], ["O", 0.4788, 0.2305, 0.8325], ["O", 0.9911, 0.1022, 0.8351], ["O", 0.2992, 0.8118, 0.7128], ["O", 0.065, 0.4112, 0.7845], ["O", 0.7947, 0.3899, 0.7325], ["O", 0.8805, 0.9068, 0.7086], ["O", 0.8165, 0.7826, 0.844], ["Er", 0.3179, 0.4734, 0.6846], ["O", 0.3348, 0.4492, 0.7892], ["Hf", 0.3311, 0.3204, 0.8238], ["O", 0.1834, 0.38, 0.9584], ["O", 0.8997, 0.0825, 0.8955], ["O", 0.6607, 0.8066, 0.7895], ["Hf", 0.1708, 0.9994, 0.9298], ["Er", 0.6623, 0.6955, 0.6908], ["O", 0.6841, 0.3259, 0.664], ["Er", 0.9998, 0.1339, 0.6919], ["O", 0.414, 0.9567, 0.8333], ["O", 0.9603, 0.9163, 0.7764], ["O", 0.1018, 0.6418, 0.9025], ["O", 0.8927, 0.2608, 0.8557], ["O", 0.0011, 0.6818, 0.7115], ["O", 0.0136, 0.512, 0.9565], ["Er", 0.322, 0.332, 0.9332], ["Hf", 0.0831, 0.2297, 0.8751], ["Er", 0.715, 0.2007, 0.758], ["Er", 0.9498, 0.4799, 0.87], ["O", 0.1153, 0.1853, 0.738], ["O", 0.3422, 0.1746, 0.6637], ["O", 0.848, 0.0979, 0.7832], ["O", 0.0215, 0.0013, 0.6602], ["O", 0.356, 0.5163, 0.9113], ["O", 0.1515, 0.1535, 0.9111], ["O", 0.1369, 0.4834, 0.712], ["Hf", 0.4243, 0.8733, 0.7461], ["O", 0.7948, 0.3085, 0.803], ["O", 0.7019, 0.9719, 0.8362], ["Er", 0.7894, 0.9316, 0.7484], ["O", 0.164, 0.3648, 0.8365], ["O", 0.9984, 0.5155, 0.6616], ["O", 0.584, 0.8488, 0.7244], ["Er", 0.825, 0.2999, 0.932], ["O", 0.3575, 0.7393, 0.9074], ["Er", 0.6716, 0.5977, 0.864], ["Hf", 0.1471, 0.0353, 0.7575], ["O", 0.7189, 0.5434, 0.7853], ["O", 0.5098, 0.5343, 0.663], ["O", 0.5067, 0.4848, 0.9609], ["O", 0.502, 0.9978, 0.6624], ["Hf", 0.6669, 0.3869, 0.8124], ["O", 0.6404, 0.8886, 0.9011], ["O", 0.3774, 0.7281, 0.7797], ["Hf", 0.9891, 0.6751, 0.9332], ["O", 0.8264, 0.155, 0.6652], ["O", 0.3553, 0.6694, 0.9596], ["O", 0.7104, 0.6655, 0.7357], ["O", 0.115, 0.6236, 0.8427], ["O", 0.8264, 0.6489, 0.9603], ["Hf", 0.1529, 0.6496, 0.6897], ["O", 0.8113, 0.1223, 0.7207], ["O", 0.83, 0.6989, 0.6642], ["O", 0.6833, 0.3415, 0.959], ["Er", 0.847, 0.5895, 0.7466], ["O", 0.9886, 0.8345, 0.9121], ["Hf", 0.0054, 0.8445, 0.6868], ["O", 0.0539, 0.3781, 0.9013], ["Er", 0.1977, 0.401, 0.7504], ["O", 0.8179, 0.1495, 0.9591], ["O", 0.2858, 0.9543, 0.7652], ["Er", 0.2789, 0.793, 0.8708], ["O", 0.2793, 0.247, 0.8644], ["Er", 0.8462, 0.3506, 0.6886], ["Hf", 0.7313, 0.0614, 0.8766], ["O", 0.6591, 0.8566, 0.664], ["O", 0.2943, 0.9874, 0.8967], ["Er", 0.8371, 0.9048, 0.9266], ["O", 0.1618, 0.9863, 0.7152], ["O", 0.5548, 0.2484, 0.7772], ["O", 0.1674, 0.8345, 0.6636], ["O", 0.2637, 0.1519, 0.7939], ["Er", 0.459, 0.1813, 0.8798], ["Hf", 0.5099, 0.7154, 0.9257], ["Hf", 0.199, 0.546, 0.9278], ["O", 0.4048, 0.7128, 0.8422], ["Er", 0.5487, 0.5884, 0.7706], ["O", 0.4056, 0.5112, 0.7292], ["Hf", 0.6593, 0.4907, 0.935], ["Hf", 0.4116, 0.0802, 0.7983], ["O", 0.545, 0.0064, 0.7811], ["O", 0.3032, 0.6432, 0.6635], ["O", 0.004, 0.9869, 0.959], ["O", 0.8276, 0.5018, 0.9109], ["O", 0.7652, 0.4768, 0.8507], ["O", 0.5374, 0.0632, 0.7213]]}, "definitions": "The barrier for holes is the channel's valence edge less the insulator's, and that for electrons is the insulator's conduction edge less the channel's. By our own rule, the glass's valence edge passes over one filled level for every 20 anions, which in oxides usually puts it 0.2 to 0.7 eV under the highest, and with nitrogen can put it further. Its conduction edge passes over up to as many empty levels that are spread over fewer than ten atoms.", "notes_on_the_results": {"known_limit": "Against 12 measured cases on GaN and SiC, ten of this method's conduction edges were within about 0.8 eV, as often high as low. MgO's was about 3 eV too low, and that of an oxide of Al and Ti 1.5 eV too high. So a change in the barrier for electrons between insulators was no better than predicting none. Where our DFT code holds a lanthanide's 4f shell in the core, it uses pslibrary's PAW files with an added f projector. That projector was set by agreement with VASP, so a repeat in VASP isn't wholly independent. "}, "run_times": ["r²SCAN and HSE06 on the channel's crystal in our DFT code (4 atoms): 11 s on 16 vCPUs (Intel Xeon).", "melt, quench and vibrations of the glass with PET-MAD, 6 runs (99 atoms): 1,912 to 2,862 s each on 4 vCPUs (AMD EPYC).", "r²SCAN relaxation of the glass in our DFT code, 6 runs (99 atoms): 216 to 618 s each on 16 vCPUs (AMD EPYC, Intel Xeon).", "levels of the glass in our DFT code, once with HSE06 and twice with dielectric-dependent PBE0, 6 runs (99 atoms): 342 to 665 s each on 16 vCPUs (AMD EPYC, Intel Xeon).", "melt and quench of the insulator on the channel with PET-MAD, 10 runs (276 atoms): 792 to 3,692 s each on 16 vCPUs (AMD EPYC).", "r²SCAN relaxation of the stack in our DFT code, 10 runs (366 atoms): 374 to 838 s each on 16 vCPUs (AMD EPYC, Intel Xeon)."]}